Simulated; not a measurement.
{"formula": "ErAgGe", "space_group": "P-62m", "property": "Seebeck coefficient against doping and temperature", "of": {"carriers": "electrons"}, "method": {"name": "Boltzmann equation at a constant relaxation time, on r²SCAN's bands with spin–orbit coupling", "program": "VASP 6.6.1 and BoltzTraP2 26.3.1", "known_error": "In our tests on six undoped semimetals at 300 K, it had the wrong sign in four, and missed the measured coefficients by 9 to 177 μV/K. In later tests with our DFT code on ScAs and WSi₂, whose bands overlap by over 1 eV, it had the right signs, and missed their small coefficients by up to 7 μV/K. Our only test on a doped crystal whose bands overlap by over 0.1 eV in r²SCAN was Cu₃SbSe₄, which is really a semiconductor, and there it missed measured coefficients by up to 340 μV/K."}, "notes": ["The bands are VASP's, with its own PAW files, since our DFT code can't give spin–orbit coupling with the PAW files that we made to hold 4f in the core. So their gap without the coupling can differ from the ground state's.", "BoltzTraP2 interpolated the bands from 506 k-points that symmetry leaves distinct, and misses further points near the edges by about 2 meV.", "Each mass is that of one parabolic band with as many electrons and the same conductivity or Seebeck coefficient. Those are of the electrons alone, and count the undoped crystal's own among them.", "The values without an axis are for grains of all orientations side by side.", "While one sign of carrier conducts, the coefficient depends on how the relaxation time changes with energy, and not on its length. The second set of values has scattering in proportion to the density of states, which in doped crystals missed measurements by more, nearly always falling short, and sometimes had the wrong sign. Among undoped semimetals it had the measured sign in CoSi, NbP, NbAs, TaAs and ScAs, but on r²SCAN's bands not in Fe₂VAl.", "Doping only moves the Fermi level in the static crystal's bands, which is crude at 10²¹ per cm³. Phonon drag and polarons are left out, and whether the crystal can be so doped or so heated isn't calculated.", "The remaining notes are on the crystal's structure and ground state.", "Er is calculated as trivalent, with its 4f electrons held in the core, so their moment and levels are left out. Its PAW file is pslibrary's, regenerated with an added f projector that was set by agreement with VASP."], "caution": "Some of these results are doubtful; see the notes after them.", "values": {"net_doping_per_cm3": [1e+18, 1e+19, 1e+20, 1e+21], "seebeck_coefficient_microvolt_per_K": {"300 K": [-17, -18, -19, -12], "600 K": [-15, -16, -21, -28], "900 K": [-8, -8, -14, -37]}, "seebeck_coefficient_with_scattering_by_density_of_states_microvolt_per_K": {"300 K": [-19, -19, -17, -4], "600 K": [-20, -20, -21, -10], "900 K": [-14, -14, -16, -12]}, "seebeck_coefficient_by_axis_microvolt_per_K": {"a": {"300 K": [-15, -16, -21, -11], "600 K": [-3, -4, -13, -35], "900 K": [10, 9, 0, -46]}, "c": {"300 K": [-18, -18, -19, -12], "600 K": [-21, -22, -25, -24], "900 K": [-17, -18, -22, -33]}}, "conductivity_over_relaxation_time_1e18_per_ohm_m_s": {"300 K": [37, 37, 39, 59], "600 K": [40, 40, 41, 59], "900 K": [45, 45, 46, 59]}, "conductivity_over_relaxation_time_by_axis_1e18_per_ohm_m_s": {"a": {"300 K": [16, 16, 17, 28], "600 K": [19, 19, 20, 29], "900 K": [23, 23, 23, 30]}, "c": {"300 K": [77, 77, 81, 120], "600 K": [82, 82, 85, 120], "900 K": [89, 89, 91, 120]}}, "undoped_seebeck_coefficient_microvolt_per_K": {"300 K": -17, "600 K": -15, "900 K": -8}, "undoped_seebeck_coefficient_with_scattering_by_density_of_states_microvolt_per_K": {"300 K": -19, "600 K": -20, "900 K": -14}, "undoped_seebeck_coefficient_by_axis_microvolt_per_K": {"a": {"300 K": -15, "600 K": -2, "900 K": 10}, "c": {"300 K": -18, "600 K": -21, "900 K": -17}}, "undoped_conductivity_over_relaxation_time_1e18_per_ohm_m_s": {"300 K": 37, "600 K": 40, "900 K": 45}, "undoped_conductivity_over_relaxation_time_by_axis_1e18_per_ohm_m_s": {"a": {"300 K": 16, "600 K": 19, "900 K": 23}, "c": {"300 K": 77, "600 K": 82, "900 K": 89}}, "undoped_carriers_of_each_sign_per_cm3": {"300 K": 1.7e+20, "600 K": 2.4e+20, "900 K": 3.2e+20}, "fermi_level_above_the_conduction_band_bottom_eV": {"300 K": [0.1, 0.1, 0.12, 0.3], "600 K": [0.1, 0.11, 0.12, 0.3], "900 K": [0.11, 0.11, 0.12, 0.29]}, "conductivity_mass_in_electron_masses": {"300 K": [0.27, 0.27, 0.29, 0.5], "600 K": [0.33, 0.33, 0.35, 0.52], "900 K": [0.4, 0.4, 0.41, 0.56]}, "seebeck_mass_in_electron_masses": {"300 K": [0.88, 0.88, 0.88, 0.59], "600 K": [0.87, 0.87, 0.87, 0.72], "900 K": [0.85, 0.85, 0.84, 0.76]}, "highest_power_factor_over_relaxation_time_1e10_W_per_m_K2_s": {"300 K": 1.9, "600 K": 4.6, "900 K": 8.2}, "doping_at_that_power_factor_per_cm3": {"300 K": 3e+20, "600 K": 1e+21, "900 K": 1e+21}, "seebeck_coefficient_at_that_power_factor_microvolt_per_K": {"300 K": -21, "600 K": -28, "900 K": -37}, "overlap_of_these_bands_eV": 0.33}, "structure": {"cell": {"a": 7.077, "c": 4.163}, "sites": [["Er", "3f", 0.4156, 0, 0], ["Ag", "3g", 0.7481, 0, 0.5], ["Ge", "1a", 0, 0, 0], ["Ge", "2d", "1/3", "2/3", 0.5]], "relaxed_in": "r²SCAN", "starting_structure": "a measured one from the Crystallography Open Database"}, "ground_state": {"method": "r²SCAN", "program": "our DFT code", "energy_above_hull_meV_per_atom": 0, "magnetic_order_without_4f_moments": "none"}, "notes_on_the_results": {"notes": ["The undoped crystal's own electrons and holes change the coefficient by 10 μV/K or more up to 10²⁰ per cm³ at 300 K, up to 10²¹ at 600 K and up to 10²¹ at 900 K, and the second set's often at heavier doping and lower temperature too. Those values hang on the overlap, and on giving electrons and holes the same relaxation time. r²SCAN can close a real gap. In our DFT code and without spin–orbit coupling, HSE06 gives these bands no gap.", "The bands have an overlap of 0.33 eV, against an overlap of 0.33 eV without spin–orbit coupling. A narrow gap or an overlap can change much with the method, and these results with it. The 4f electrons of Er are held in the core. That leaves out their moments, which would scatter the carriers, and their levels, which may lie in the gap and trap them.", "Within 0.3 eV of their bottom, the conduction bands have minima at a point near k = (0.22, 0.17, 0) (6 valleys). Here k is in the reciprocal axes of the conventional cell. Valleys with a barrier of under 15 meV between them count as one.", "If the real crystal has a gap, even HSE06 may leave it too narrow or closed, since the structure was relaxed without one, which can move the bonds that set it.", "The undoped values hang on the overlap, and the coefficient above all on the assumption that electrons and holes have the same relaxation time.", "The highest power factor is sought among the dopings of 10¹⁷ to 10²¹ per cm³ that give the coefficient the carriers' own sign, and leave the Fermi level within 0.5 eV of the overlap. At 600 and 900 K it is still rising at one of those limits. At 300, 600 and 900 K its coefficient is under 100 μV/K in size, so the carriers' own conduction of heat would leave a poor thermoelectric.", "The remaining notes are on the crystal's structure and ground state.", "Learned potentials relaxed some other structures of this formula and put them higher, and DFT didn't calculate them, so one may still be lower."]}, "run_times": {"this_property": ["VASP, r²SCAN single point, 2 runs (9 atoms): 96 s (45 k-points, light settings) and 7.0 min (360 k-points) on 4 vCPUs (Intel Xeon).", "VASP, r²SCAN single point with band energies (9 atoms, 360 k-points, bands at 367 k-points): 16 min on 16 vCPUs (Intel Xeon).", "VASP, r²SCAN+SOC single point with band energies, 4 runs (9 atoms, 360 k-points): from 32 min (bands at 30 k-points) to 1.7 h (bands at 253 k-points) on 16 vCPUs, summing to 4.8 h.", "BoltzTraP2, band interpolation and Boltzmann transport (9 atoms, 22 bands, 506 irreducible k-points): 30 s on 4 vCPUs (AMD EPYC).", "BoltzTraP2, band interpolation and search for valleys (9 atoms, 22 bands, 506 irreducible k-points): 21 s on 4 vCPUs (AMD EPYC).", "Together these used 82 vCPU-hours."]}}